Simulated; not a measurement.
{"formula": "RbVCl3", "space_group": "P6_3/mmc", "property": "magnetic ordering temperature, exchange couplings and magnons", "method": {"name": "r²SCAN+U+rVV10 (U = 1 eV on V) fit to collinear orders' energies, with a classical Monte Carlo", "program": "The DFT code and UppASD 6.0.2", "known_error": "On oxides and fluorides with a U it was mostly too low, and came within a quarter of the measured ordering temperature for 7 of 9 in our first test but only 1 of 11 in a second, where it gave 0.1 to 2 times the measured one, and it was far too high for a ferromagnetic iodide."}, "notes": ["These values belong to the calculated collinear order, which may well not be the real one, and another order would have others.", "The couplings are from the energies of collinear orders, with the relaxed crystal held. 10 runs were made, in cells of up to 20 atoms. The k-meshes have 24 to 64 points.", "The Curie–Weiss temperature is much rougher than an ordering temperature, and can have the wrong sign where couplings compete.", "A coupling's neighbours are the number of such pairs that an atom of its first site has, on average.", "With the same couplings, quantum spins S would have mean-field and Curie–Weiss temperatures (S + 1)/S times as large as these classical ones.", "With a U the couplings and magnons may still be too strong. Classical spins order too low, which can hide that in the temperature.", "The remaining notes are on the crystal's structure and ground state.", "In our tests on five chlorides and bromides, the gap in r²SCAN with a U was up to 1.5 eV too narrow.", "r²SCAN+U+rVV10 can choose the wrong magnetic order, or give one to a crystal that really has none."], "caution": "Some of these results are doubtful; see the notes after them.", "structure": {"cell": {"a": 6.988, "c": 5.953}, "sites": [["Rb", "2c", "1/3", "2/3", 0.25], ["V", "2a", 0, 0, 0], ["Cl", "6h", 0.8361, 0.6722, 0.25]], "relaxed_in": "r²SCAN+U+rVV10 (U = 1 eV on V)", "starting_structure": "a measured one from the Crystallography Open Database"}, "values": {"neel_temperature_K": null, "mean_field_temperature_K": 544, "curie_weiss_temperature_K": -582, "model_keeps_the_order": null, "magnon_bandwidth_meV": null, "mean_spins_with_what_they_induce_μB": {"V": 3.0}, "chief_couplings": [{"pair": "V–V", "distance_Å": 2.98, "neighbours": 2, "spins": "opposed", "J_meV": -72.4}, {"pair": "V–V", "distance_Å": 5.95, "neighbours": 2, "spins": "parallel", "J_meV": -2.3}, {"pair": "V–V", "distance_Å": 6.99, "neighbours": 6, "spins": "67% opposed", "J_meV": -0.17}]}, "measured": ["The measured Néel temperature is 19 ± 1 K, by neutron scattering (quoted by Collins and Petrenko, arXiv:cond-mat/9706153, 1997)."], "ground_state": {"method": "r²SCAN+U+rVV10", "program": "dft", "energy_above_hull_meV_per_atom": 0, "magnetic_order": "antiferromagnetic"}, "notes_on_the_results": {"notes": ["They are fitted to E = −Σ J e·e over pairs of unit vectors, so a positive J favours parallel spins. There are 3 couplings, out to 7.0 Å, which take in those of longer bonds. The fit misses the energies by 0.04 meV per spin, where those energies span 150 meV per spin.", "All of one atom's couplings add up to: V +140 meV. In such a sum each counts as positive where it favours this order. In the model, parallel spins lie 146 meV per spin above this order, with the structure held.", "Cooled in UppASD, the model ends in a spiral or canted state, 0.08 meV per spin below this order. That gain is 0.1% of the cooled state's energy. In that state the V–V pairs at 6.99 Å that are parallel in this order have a mean cosine of −0.50, and the V–V pairs at 6.99 Å that are opposed in this order have a mean cosine of −0.50. The gain is under twice what the fit misses its own energies by, so it doesn't show which state is really lower.", "In a classical Monte Carlo (UppASD) the cooled state orders at 33 K, against 544 K in mean field. Since that state isn't the collinear order that was calculated, only the mean-field figure, which is nearly the same for both, is given as a value. Its couplings of over a twentieth of the strongest join the spins only into chains. The Monte Carlo's figure then rests on what little holds the order together, and on the shape of the sample that was simulated, so it isn't given as a value. Whether and where the real crystal orders would also depend on quantum fluctuations and on the anisotropy, which is left out."]}, "run_times": {"this_property": ["r²SCAN+U+rVV10 single point, 10 runs (spin-polarised): from 12 s (10 atoms, 4×4×4 k-mesh) to 53 s (20 atoms, 24 k-points) on 4 vCPUs (AMD EPYC), summing to 4.5 min.", "UppASD, classical Heisenberg Monte Carlo temperature scan with the model's ground state and spin waves (4 spins and 20 couplings per cell, supercells of some thousands of spins): 24 s on 16 vCPUs (Intel Xeon).", "Together these used 24 vCPU-minutes."]}}